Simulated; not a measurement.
{"material": "amorphous SiO₂/largely crystalline HfO₂ with an oxide layer of 75% Ta and 25% Ca", "family": "dipole layers between amorphous silica and largely crystalline hafnia", "design": {"dopant": "Ca", "codopant": "Ta", "share": 75}, "added_cations_1e14_per_cm2": {"Ca": 1.81, "Ta": 5.44}, "method": "Learned potentials made this structure. NEP89 quenched the two films, and PET-MAD relaxed them, and then, with every mass set to 25 u, melted the middle of the stack at 5000 K, held it at 3200 K for 4.5 ps, cooled it to 1400 K in 9 ps and then to 100 K, and relaxed it. r²SCAN at 500 eV (PAW, Γ point, dipole correction) then relaxed it for up to 12 steps, towards 0.12 eV/Å. Atoms tagged 0 stayed where the potentials put them, and those tagged 2 moved as one body. The undoped stacks' and crystalline oxides' values were calculated beforehand in the DFT code, with the same PAW files. A threshold shift is the vacuum step of a blank, which is the same stack with a layer of HfO₂, less this stack's.", "check_against_measurements": "This method missed its check: for six elements, differences between mean shifts were 0.32 V off, where 0.25 was allowed and predicting no change gives 0.44. That supports a large change's direction, and not its size. The other quantities are unchecked. No measured shift was compared for Ca.", "limits": "There is no silicon channel, gate metal or fixed charge, and the layer was put at the interface by hand. The potentials have no explicit long-range electrostatics. PET-MAD's energies favour large dipoles more than r²SCAN's do, so it probably exaggerates differences between layers. The slab's free faces can set its gap. The melt's height is fixed by an assumed volume for each oxide, which the added thickness mostly repeats.", "note": "This is one small glass. Its step scatters from glass to glass by 0.6 to 1.2 V, depending on the layer, so only the mean of many is a prediction. A state's shares are as the DFT code divides it among the atoms, and another division would give other shares.", "zero_of_the_shifts": "The blank only adds HfO₂ to HfO₂, which should shift nothing, yet its vacuum step lies 0.26 ± 0.05 V from that of the stack with no layer, for an unknown cause. So the zero of these shifts is unsure by about that much, and those from the blank were mostly more negative than the measured ones.", "threshold_shift_of_all_cells_V": {"mean": -0.268, "standard_error": 0.07, "cells": 128, "mean_from_the_stack_with_no_layer": -0.003}, "r2SCAN": {"vacuum_step_hafnia_less_silica_eV": -1.3, "slab_gap_eV": 4.055, "highest_filled_state_shares": {"O": 0.95, "Si": 0.0, "Hf": 0.03, "Ta": 0.01, "Ca": 0.01}, "lowest_empty_state_shares": {"O": 0.4, "Si": 0.0, "Hf": 0.58, "Ta": 0.01, "Ca": 0.0}, "threshold_shift_V": 0.293, "largest_force_left_eV_per_angstrom": 0.118, "dopants": {"Ca": {"effective_coordination_number": 5.48, "oxygen_bond_angstrom": 2.396, "share_of_its_oxygens_on_Si": 0.0, "share_of_its_oxygens_on_Hf": 0.8}, "Ta": {"effective_coordination_number": 4.57, "oxygen_bond_angstrom": 1.911, "share_of_its_oxygens_on_Si": 0.3, "share_of_its_oxygens_on_Hf": 0.59}}, "Si_O_Si_bridges": 44, "oxygens_on_one_Si": 8, "O_O_bonds": 0}, "structure_from_the_learned_potentials": {"cell_angstrom": [10.5, 10.5, 30.0], "elements": "O Si O Si O O O O O O Si O Si O O O O Si O Si O O O Si O O Si O O O O Si Si Si O O Si O Si O O O O O O O Si Si Si O Si O Si Si O Si O O O O Si O Si Si O O O O O O Si O O Hf O O Hf Hf Hf Hf O Hf O O Hf O Hf Hf Hf Hf O Hf O O O Hf O O Hf Hf O O O O O O O O O O O Hf Hf O O O O O Hf O Hf Hf O Hf Hf O O O Hf O O O O O O O Hf O O O O O O O O O Ta O Ta O O O O O O Ta O O Ca O O Ca O Ta O Ta O Ta O", "tags": "0111001110100100101001000110011000001110001100011101000001111011111110112112122221121222211112211221122221221212112122212112111222211211111212111111111111111111111111111", "positions_angstrom": [[3.092, 1.121, 7.85], [3.322, 10.093, 10.671], [5.358, 5.558, 10.019], [5.346, 10.239, 13.67], [2.183, 6.984, 6.058], [3.866, 6.94, 8.099], [1.503, 2.052, 10.009], [9.824, 8.179, 10.086], [1.112, 9.74, 13.317], [9.058, 6.115, 8.768], [2.44, 0.191, 13.356], [5.565, 9.463, 7.691], [1.804, 0.98, 8.815], [1.081, 3.785, 11.995], [3.583, 2.873, 6.036], [0.832, 9.074, 6.697], [9.587, 2.711, 10.513], [8.568, 6.41, 7.257], [2.177, 10.074, 9.538], [7.041, 9.083, 8.253], [3.903, 4.361, 8.332], [0.129, 5.846, 10.836], [1.005, 6.893, 8.37], [4.42, 4.039, 6.818], [9.868, 6.897, 6.368], [6.131, 8.872, 13.428], [5.664, 1.429, 11.011], [9.535, 0.22, 5.689], [8.294, 2.97, 8.318], [0.082, 1.351, 12.386], [3.759, 9.903, 13.882], [8.001, 0.454, 6.222], [0.483, 0.132, 6.424], [3.167, 1.306, 6.244], [6.786, 10.088, 5.484], [8.024, 4.979, 6.634], [3.217, 7.041, 11.719], [7.851, 7.436, 11.874], [6.008, 4.435, 11.01], [7.524, 7.674, 7.499], [7.779, 2.079, 6.043], [0.487, 0.898, 7.87], [7.302, 8.981, 9.862], [6.288, 5.107, 12.444], [7.997, 10.326, 7.751], [5.934, 3.531, 7.025], [3.774, 6.914, 6.454], [8.127, 2.777, 9.898], [0.486, 2.452, 11.242], [3.382, 8.565, 11.186], [7.532, 3.424, 6.967], [4.498, 6.87, 12.668], [3.947, 5.738, 9.206], [5.308, 9.598, 6.094], [4.627, 8.132, 5.743], [0.841, 7.464, 6.846], [4.285, 0.281, 5.677], [7.145, 1.522, 10.316], [4.714, 0.346, 10.215], [2.808, 0.58, 11.839], [10.13, 10.399, 12.998], [4.343, 5.45, 5.99], [10.33, 6.742, 9.532], [8.501, 8.606, 10.935], [7.469, 4.129, 10.439], [1.968, 6.488, 12.583], [1.839, 1.42, 16.932], [2.955, 6.088, 10.406], [9.098, 9.767, 11.905], [1.712, 0.873, 5.612], [0.804, 5.385, 12.238], [5.172, 3.006, 11.06], [3.752, 3.125, 22.51], [7.689, 6.557, 16.571], [10.32, 8.617, 20.259], [8.953, 8.372, 24.464], [1.217, 8.286, 18.811], [10.25, 3.121, 24.092], [2.338, 8.373, 22.992], [5.002, 3.121, 24.094], [6.473, 10.121, 22.702], [6.567, 1.545, 19.308], [1.736, 7.061, 15.873], [9.002, 6.62, 22.506], [8.965, 10.097, 20.465], [8.952, 1.374, 24.464], [10.249, 6.62, 24.092], [10.251, 10.12, 24.093], [7.587, 1.371, 22.989], [9.296, 6.55, 20.297], [8.906, 0.854, 16.934], [3.833, 3.181, 20.357], [2.258, 1.586, 14.141], [9.002, 10.12, 22.507], [3.704, 8.374, 24.468], [9.047, 2.975, 16.76], [4.829, 8.8, 19.687], [3.703, 4.878, 24.468], [2.337, 4.874, 22.993], [3.829, 6.655, 20.281], [2.726, 6.925, 18.604], [0.894, 4.871, 24.514], [3.703, 1.374, 24.467], [8.953, 4.873, 24.465], [1.224, 6.623, 22.703], [7.92, 6.495, 18.748], [9.003, 3.121, 22.506], [6.146, 8.37, 24.512], [7.877, 8.656, 17.106], [6.475, 3.121, 22.704], [4.866, 1.142, 20.231], [5.001, 10.12, 24.093], [1.366, 1.51, 18.927], [9.479, 7.454, 15.63], [6.145, 1.371, 24.515], [7.394, 10.191, 19.139], [1.224, 3.121, 22.705], [1.224, 10.123, 22.704], [7.588, 4.871, 22.989], [7.859, 1.47, 20.921], [2.336, 1.372, 22.993], [6.596, 8.235, 18.945], [7.845, 8.289, 20.821], [7.587, 8.372, 22.989], [3.571, 10.115, 20.428], [2.788, 4.928, 20.883], [5.845, 6.575, 20.124], [3.752, 10.122, 22.509], [5.0, 6.62, 24.092], [6.473, 6.621, 22.702], [3.753, 6.624, 22.508], [7.856, 4.86, 20.743], [9.289, 5.049, 16.498], [0.895, 8.372, 24.516], [7.91, 3.096, 18.697], [2.45, 1.47, 20.85], [9.26, 3.156, 20.285], [5.836, 3.364, 20.09], [10.364, 4.799, 20.492], [0.895, 1.37, 24.516], [0.04, 6.681, 18.68], [6.145, 4.87, 24.514], [5.536, 1.703, 17.584], [2.527, 8.283, 20.854], [10.244, 1.177, 20.161], [6.558, 4.88, 17.267], [6.422, 4.968, 19.14], [9.389, 10.234, 14.441], [5.622, 2.223, 15.853], [5.746, 0.544, 15.03], [1.664, 4.556, 16.261], [4.012, 3.161, 15.579], [0.031, 5.498, 13.678], [6.838, 6.509, 14.737], [0.265, 9.318, 17.328], [9.279, 9.647, 16.291], [5.71, 0.846, 12.525], [5.788, 7.316, 17.355], [1.342, 4.87, 18.706], [2.646, 3.007, 18.818], [10.432, 2.998, 18.413], [3.889, 6.051, 16.798], [0.004, 2.725, 15.411], [6.384, 6.957, 13.022], [2.223, 10.145, 18.946], [0.298, 6.049, 15.497], [4.437, 4.979, 18.954], [1.874, 2.687, 15.65], [7.316, 2.926, 15.626]]}, "structure_after_r2SCAN": {"cell_angstrom": [10.5, 10.5, 30.0], "elements": "O Si O Si O O O O O O Si O Si O O O O Si O Si O O O Si O O Si O O O O Si Si Si O O Si O Si O O O O O O O Si Si Si O Si O Si Si O Si O O O O Si O Si Si O O O O O O Si O O Hf O O Hf Hf Hf Hf O Hf O O Hf O Hf Hf Hf Hf O Hf O O O Hf O O Hf Hf O O O O O O O O O O O Hf Hf O O O O O Hf O Hf Hf O Hf Hf O O O Hf O O O O O O O Hf O O O O O O O O O Ta O Ta O O O O O O Ta O O Ca O O Ca O Ta O Ta O Ta O", "tags": "0111001110100100101001000110011000001110001100011101000001111011111110112112122221121222211112211221122221221212112122212112111222211211111212111111111111111111111111111", "positions_angstrom": [[3.092, 1.121, 7.85], [3.341, 10.116, 10.653], [5.361, 5.573, 10.009], [5.336, 10.264, 13.677], [2.183, 6.984, 6.058], [3.866, 6.94, 8.099], [1.518, 2.078, 9.988], [9.816, 8.201, 10.054], [1.111, 9.75, 13.259], [9.058, 6.115, 8.768], [2.439, 0.202, 13.336], [5.565, 9.463, 7.691], [1.804, 0.98, 8.815], [1.115, 3.823, 11.976], [3.583, 2.873, 6.036], [0.832, 9.074, 6.697], [9.603, 2.764, 10.506], [8.568, 6.41, 7.257], [2.169, 10.082, 9.545], [7.041, 9.083, 8.253], [3.903, 4.361, 8.332], [0.139, 5.881, 10.831], [1.005, 6.893, 8.37], [4.42, 4.039, 6.818], [9.868, 6.897, 6.368], [6.132, 8.894, 13.463], [5.67, 1.45, 11.001], [9.535, 0.22, 5.689], [8.294, 2.97, 8.318], [0.109, 1.383, 12.342], [3.751, 9.91, 13.88], [8.001, 0.454, 6.222], [0.483, 0.132, 6.424], [3.167, 1.306, 6.244], [6.786, 10.088, 5.484], [8.024, 4.979, 6.634], [3.231, 7.068, 11.703], [7.866, 7.466, 11.868], [6.015, 4.452, 11.003], [7.524, 7.674, 7.499], [7.779, 2.079, 6.043], [0.487, 0.898, 7.87], [7.294, 8.996, 9.86], [6.293, 5.132, 12.432], [7.997, 10.326, 7.751], [5.934, 3.531, 7.025], [3.774, 6.914, 6.454], [8.137, 2.799, 9.902], [0.509, 2.495, 11.218], [3.414, 8.584, 11.155], [7.532, 3.424, 6.967], [4.514, 6.9, 12.646], [3.947, 5.738, 9.206], [5.308, 9.598, 6.094], [4.627, 8.132, 5.743], [0.841, 7.464, 6.846], [4.285, 0.281, 5.677], [7.16, 1.547, 10.328], [4.719, 0.383, 10.18], [2.839, 0.598, 11.829], [10.141, 10.441, 12.95], [4.343, 5.45, 5.99], [10.325, 6.757, 9.522], [8.506, 8.631, 10.918], [7.47, 4.154, 10.421], [1.984, 6.519, 12.575], [1.818, 1.53, 16.876], [2.958, 6.097, 10.404], [9.108, 9.801, 11.868], [1.712, 0.873, 5.612], [0.815, 5.42, 12.224], [5.18, 3.026, 11.068], [3.739, 3.245, 22.442], [7.679, 6.666, 16.531], [10.282, 8.746, 20.163], [8.939, 8.491, 24.397], [1.196, 8.398, 18.727], [10.236, 3.24, 24.025], [2.325, 8.493, 22.924], [4.988, 3.241, 24.027], [6.46, 10.241, 22.635], [6.53, 1.657, 19.237], [1.677, 7.169, 15.881], [8.988, 6.74, 22.439], [8.931, 10.218, 20.4], [8.939, 1.493, 24.397], [10.236, 6.74, 24.025], [10.237, 10.24, 24.026], [7.573, 1.491, 22.921], [9.265, 6.676, 20.229], [8.861, 0.965, 16.893], [3.8, 3.288, 20.294], [2.229, 1.588, 14.124], [8.988, 10.239, 22.44], [3.69, 8.494, 24.4], [9.01, 3.078, 16.692], [4.787, 8.895, 19.63], [3.69, 4.997, 24.401], [2.324, 4.994, 22.925], [3.81, 6.774, 20.212], [2.705, 7.043, 18.538], [0.88, 4.991, 24.447], [3.69, 1.494, 24.4], [8.94, 4.992, 24.398], [1.211, 6.743, 22.636], [7.887, 6.608, 18.692], [8.99, 3.241, 22.439], [6.133, 8.49, 24.445], [7.853, 8.761, 17.051], [6.461, 3.24, 22.636], [4.825, 1.246, 20.137], [4.987, 10.24, 24.026], [1.339, 1.623, 18.867], [9.438, 7.547, 15.539], [6.132, 1.49, 24.448], [7.353, 10.303, 19.079], [1.21, 3.241, 22.638], [1.211, 10.243, 22.637], [7.574, 4.991, 22.922], [7.825, 1.592, 20.851], [2.323, 1.492, 22.926], [6.558, 8.353, 18.891], [7.821, 8.403, 20.755], [7.573, 8.491, 22.922], [3.534, 10.224, 20.357], [2.758, 5.044, 20.812], [5.821, 6.681, 20.071], [3.739, 10.242, 22.442], [4.987, 6.74, 24.025], [6.46, 6.74, 22.635], [3.739, 6.744, 22.441], [7.819, 4.975, 20.679], [9.287, 5.159, 16.48], [0.882, 8.491, 24.449], [7.871, 3.213, 18.639], [2.417, 1.585, 20.784], [9.228, 3.27, 20.218], [5.799, 3.471, 20.036], [10.319, 4.92, 20.428], [0.882, 1.49, 24.449], [0.011, 6.798, 18.615], [6.132, 4.99, 24.447], [5.518, 1.844, 17.509], [2.489, 8.396, 20.786], [10.211, 1.284, 20.097], [6.553, 4.979, 17.208], [6.394, 5.071, 19.078], [9.394, 10.332, 14.391], [5.599, 2.328, 15.769], [5.727, 0.61, 15.014], [1.629, 4.641, 16.188], [3.983, 3.252, 15.483], [0.015, 5.545, 13.643], [6.796, 6.519, 14.731], [0.228, 9.44, 17.257], [9.237, 9.765, 16.239], [5.702, 0.834, 12.501], [5.767, 7.427, 17.306], [1.313, 4.983, 18.654], [2.611, 3.122, 18.758], [10.393, 3.106, 18.361], [3.87, 6.214, 16.72], [-0.03, 2.802, 15.354], [6.396, 6.984, 13.013], [2.191, 10.256, 18.875], [0.261, 6.145, 15.456], [4.413, 5.1, 18.888], [1.85, 2.775, 15.578], [7.3, 3.022, 15.54]]}, "run_times": ["melt and quench of 2 cells with the learned potential PET-MAD, 64 runs (169 atoms): 2,121 to 4,996 s each on 4 vCPUs (AMD EPYC, Intel Xeon).", "r²SCAN relaxation, 128 runs (169 atoms): 104 to 1,045 s each on 16 vCPUs (AMD EPYC, Intel Xeon).", "HSE06 single point, 4 runs (169 atoms): 406 to 755 s each on 16 vCPUs (AMD EPYC)."]}